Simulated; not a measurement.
{"formula": "Hf3In3Al2", "space_group": "P-62m", "property": "electric field gradients and quadrupole couplings", "method": {"name": "r²SCAN", "program": "dft", "known_error": "In our tests on 74 crystals, 83 quadrupole couplings of various elements lay typically 10% from the measured ones, and within 25% four times in five, though small ones can be far off."}, "notes": ["The gradients are for atoms at rest. Vzz is the tensor's principal value of largest size. A coupling is the size of eQVzz/h, for the isotope's tabulated quadrupole moment Q (Stone, IAEA, INDC(NDS)-0833, 2021).", "Spin–orbit coupling is left out, which can move the gradients at and beside Hf and In. In our tests it moved some heavy elements' by next to nothing, and Bi's in Bi₂Se₃ by over half."], "caution": "Some of these results are doubtful; see the notes after them.", "values": {"sites": {"Hf": {"Vzz_1e21_V_per_m2": -31.2, "asymmetry": 0.24, "isotope": "177Hf", "quadrupole_coupling_size_MHz": 2545, "highest_NQR_line_MHz": 542}, "In": {"Vzz_1e21_V_per_m2": -7.73, "asymmetry": 0.43, "isotope": "115In", "quadrupole_coupling_size_MHz": 144, "highest_NQR_line_MHz": 23.7}, "Al": {"Vzz_1e21_V_per_m2": 0.6, "asymmetry": 0.0, "Vzz_axis": "along c", "isotope": "27Al", "quadrupole_coupling_size_MHz": 2.14, "highest_NQR_line_MHz": 0.643}}}, "structure": {"cell": {"a": 7.663, "c": 3.219}, "sites": [["Hf", "3f", 0.3991, 0, 0], ["In", "3g", 0.7587, 0, 0.5], ["Al", "2d", "1/3", "2/3", 0.5]], "relaxed_in": "r²SCAN", "starting_structure": "a calculated one from the Alexandria database"}, "ground_state": {"method": "r²SCAN", "program": "dft", "energy_above_hull_meV_per_atom": 90, "magnetic_order": "none"}, "notes_on_the_results": {"notes": ["By Löwdin's projections, Al's p orbital along the axis of Vzz holds 0.77 electrons, and the two across it 0.78 each on average. These counts move charge from anions to cations, so they compare only between sites with like neighbours, and to about 0.03 electron. In our tests an imbalance of under 0.2 electron followed the gradient poorly.", "At Hf and In, a coarser mesh of k-points may change the gradient by up to a quarter, or by 0.04 × 10²¹ V/m² where it is small.", "The remaining notes are on the crystal's structure and ground state.", "Spin–orbit coupling takes the ground state's density of states at the Fermi level from 0.45 to 0.34 per eV per atom."]}, "run_times": {"this_property": ["r²SCAN single point with electric field gradients (8 atoms, 3,025 k-points): 16 s on 16 vCPUs (AMD EPYC).", "r²SCAN single point with electric field gradients (8 atoms, 1,620 k-points): 56 s on 4 vCPUs (Intel Xeon).", "r²SCAN single point (8 atoms, 735 k-points): 51 s on 4 vCPUs (Intel Xeon).", "Together these used 11 vCPU-minutes."]}}